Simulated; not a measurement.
{"film": "amorphous Ga₂O₃", "defect": "one added H", "series": "Added H atoms in amorphous Ga₂O₃, from site to site", "method": "Plane-wave PAW DFT in our DFT code, at the one k-point (¼, ¼, ¼) and at the film's own fixed lattice. r²SCAN found the structures, with the middle of a smooth cutoff at 330 eV in the searches and then at 540 eV. HSE06, DD-PBE0 and HISS are single points at those structures, at 510 eV. DD-PBE0 has 1/ε∞ = 0.307 of exact exchange, by the film's calculated ε∞, and HISS is a double range-separated hybrid. An even number of electrons was relaxed without spin, and then tested for a lower magnetic state in r²SCAN, but in the hybrids only at saddles with a narrow gap. \"HSE06, relaxed\" is no single point, but has each structure converged again in HSE06. At each charge DFT relaxed starting structures about the site, and for a full shell that stayed there a learned potential proposed more. The lowest form at the site was taken, which needn't be the lowest in the cell. Where hops were searched, it then settled, step by step, into any lower minimum that it reaches with its electrons kept, either over less than 0.2 eV or, if that minimum is no hop away, by a way no higher than its lowest hop. Values are for the settled form unless they say otherwise. H was searched throughout one sphere, of radius 3.5 Å about an O, so its forms lie at different places. At +1 it's a hydroxyl. At −1 it was searched as H⁻ on metal, and separately as a hydroxyl beside two electrons that metals trap within 4.2 Å of the H, and a level takes the lower of those in each method unless it says otherwise. That second search mostly began by drawing two metals together as the O between them made way. It had no learned potential, hops or settling, so how fast its form arises is unknown, and charge 0 wasn't started from it. A hop moves an O or H by over 1.5 Å to another site, or changes what an H is bonded to. It keeps any trapped electrons at every minimum and saddle on its way, and in r²SCAN has a barrier back of at least 0.15 eV. Its barrier is r²SCAN's highest saddle over the start, with no zero-point energy or correction for images. Where it has several, those within 0.1 eV of that one were tested too, and some lower ones, as where its prefactor is large. Its rate adds the waiting time over any of them that lengthens the wait by a quarter or more in some method. An untested one may still be the slowest. A rate is along that one way, and counts no time in any minimum but the start. A hop's end may fall further. A single hop may be undone, so these aren't the activation energies of diffusion. Climbing-image nudged elastic bands (NEBs) ran towards the likeliest neighbouring minima. A saddle was sought at each hump, and any that converged was relaxed down both sides, until saddles, or NEBs with no hump, joined the two ends, or a few rounds had run. The lowest hops found are given, with each sort of end in turn. Rates are from harmonic transition-state theory with quantum modes and no thermal expansion, times Skodje and Truhlar's tunnelling factor for a parabolic barrier. A prefactor is one saddle's rate divided by exp(−barrier/kT), so it includes the zero-point energy, which the barrier leaves out. Every method's rate has r²SCAN's prefactor, in which any other mode within 15 cm⁻¹ of zero counts as 15. The modes are the whole cell's, at the lower cutoff. Structures and charges are r²SCAN's. In, Ga and Zn count as bonded to O within 2.65, 2.35 and 2.5 Å, and to H within 2.45, 2.2 and 2.25. A bond to O is broken or made if it passes that by 0.15 Å on both sides. Coordinates are in Å from the O, the vacant site, the H or the middle of two H.", "film's_making": "The film is modelled by 8 cubic, periodic and stoichiometric cells of 180 atoms, with no surface and no hydrogen of their own. A learned potential cooled each from a melt, at 10 K/ps from 1,900 to 700 K, at no pressure. r²SCAN relaxed the cells to zero pressure, though a cube keeps a shear stress of about 1 GPa, and aged them: it put a vacancy (neutral, and +2) or a proton at each O, or a hydride beside each metal atom, relaxed, undid that and relaxed again, and kept any form that was over 0.04 eV lower with no O–O or metal–metal bond. A wider search can still find lower ones. A sputtered or ALD film isn't made so, and its structure may differ.", "known_errors": "At 34 sites r²SCAN's search was repeated with twice the effort and another seed. Of their 50 lowest barriers, 37 stayed within 0.05 eV. The rest moved by a median of 24%, and three several-fold, mostly as the defect began in another form. At the full cutoff and with opposite finite differences, 12 hops' r²SCAN prefactors moved by 0.08 of a decade (root mean square; 20%), but the harmonic approximation itself wasn't tested. Converged again in cells eight times as large, in r²SCAN at the lower cutoff, 61 barriers moved by 0.10 eV (root mean square; 12% of their mean), and most where the defect rearranges the film widely. Nine more had saddles whose filled level lay over r²SCAN's conduction edge or within 0.3 eV of it, and at least four of those ionised. Even with their electrons kept at the defect, the nine fell by 25% on average (17% in HSE06 at those structures), and two by over 75%. At the same structures, 31 r²SCAN barriers differed in VASP by 0.05 eV (root mean square; 6%). Against the RPA at the same structures, 36 barriers of defects with H were on average 12% lower in r²SCAN, and 7 to 8% in HSE06 and DD-PBE0, while HISS's scattered by 12%. For 24 of bare vacancies, the root mean square difference was 5% in HSE06 and DD-PBE0, 10% in r²SCAN and 14% in HISS. ", "lab_check": "We found no measurement of single hops in a film, or of H⁻'s, so only H⁺'s long-range diffusion was tested. For H⁺ in crystalline In₂O₃, HSE06's diffusivity at 450 °C was 6 times the measured one, within our bar of 30 times, but its activation energy was 44% (0.21 eV) too high, which misses our bar of 25%. In amorphous InGaZnO₄, HSE06's diffusivity (a geometric mean of eight cells) was off from four measured ones by a factor of 12 (from the logarithms' root mean square), within the bar of 30, being about 12 times too low at 100 °C and 19 times too high at 400. Its activation energy was 54% (0.44 eV) over the slope through those four, which misses the bar of 25%, and the other methods' were 46 to 68% over. The search was widened after the first comparison, in which HSE06 had a factor of 14 and 61%. The four are from one study, by way of a later paper's figure, of films rich in H whose ratio we took to be 1:1:1, and don't lie on one line: deuterium's slope up to 200 °C is 0.89 eV, and H's from 300 °C is 1.29. In crystalline ZnO, where we set no bar as measured slopes disagree, HSE06's diffusivity at 300 °C was about 85 times two measured ones, which traps may lower. Models of films' anneals and transistors' drift that were built on like calculations have missed their tests against measurements.", "cell": {"atoms": "Ga72 O108", "side_Å": 12.91, "film's_density_g/cm³": 5.26}, "site": "cell 6, site 144, an O that was chosen at random, apart from its cell's others", "charges": [{"charge": "+1", "start": {"hydrogen_is": "a hydroxyl", "hydrogen": [{"nearest_O_Å": 0.976, "next_O_Å": 2.17, "between_those_O_Å": 3.14, "nearest_O's_metals": "Ga at 1.88 Å (4 O), Ga at 1.94 Å (5 O)", "Bader_charge_e": 0.63}]}, "search": "18 relaxations at neighbouring places, 40 NEBs and 43 saddles", "hops": [{"hop": "the proton moves to another O", "found_by": "the search from cell 6, site 126, which reached this same start", "saddles_on_the_way": 2, "at_the_highest": "H turns on its O", "H_moves_Å": [4.12], "film's_change": {"furthest_move": "O by 0.56 Å", "move_over_0.5_Å": "3 O and 1 Ga", "bonds_broken": "2 Ga–O", "bonds_made": "2 Ga–O"}, "saddle": {"its_unstable_mode_moves_most": "H", "hydrogen": [{"nearest_O_Å": 0.963, "next_O_Å": 2.11, "between_those_O_Å": 2.66, "nearest_O's_metals": "Ga at 1.82 Å (4 O), Ga at 1.89 Å (4 O)", "Bader_charge_e": 0.62}], "atoms_within_3.5_Å_of_the_moving_H_xyz": "H 0.00 0.00 0.00; O -0.64 0.47 0.54; O -0.59 -0.28 -2.01; O 2.28 0.25 0.50; Ga -1.42 -0.26 2.02; Ga -0.01 -1.90 -1.64; Ga -1.82 1.72 -0.25; O 1.82 -1.90 -1.34; O -0.67 -1.96 2.19; Ga 2.52 1.53 -0.73; Ga -0.04 1.20 -2.83; O -1.06 2.40 -1.80; O -1.21 -2.89 -0.66; Ga 2.83 -1.58 0.28; O 1.74 1.60 -2.41; O 1.33 1.61 2.71; O -1.91 2.63 1.28", "imaginary_wavenumber_cm⁻¹": 438}, "end": {"hydrogen_is": "a hydroxyl", "hydrogen": [{"nearest_O_Å": 1.013, "next_O_Å": 1.66, "between_those_O_Å": 2.65, "nearest_O's_metals": "Ga at 1.86 Å (4 O), Ga at 2.04 Å (5 O), Ga at 2.34 Å (5 O)", "Bader_charge_e": 0.64}]}, "end_over_the_start_eV": {"r²SCAN": 0.19, "HSE06": 0.13, "DD-PBE0": 0.09, "HISS": 0.0, "HSE06, relaxed": 0.16}, "barrier_eV": {"r²SCAN": 0.79, "HSE06": 0.7, "DD-PBE0": 0.64, "HISS": 0.51, "HSE06, relaxed": 0.74}, "barrier's_range_across_methods": {"eV": 0.28, "percent_of_their_mean": 41}, "zero-point_change_eV": 0.04, "other_saddles_that_slow_it": [{"over_r²SCAN's_highest_eV": {"r²SCAN": -0.15, "HSE06": -0.12, "DD-PBE0": -0.08, "HISS": 0.01}, "imaginary_wavenumber_cm⁻¹": 84, "zero-point_change_eV": 0.02, "prefactor_THz": {"100 °C": 4.0, "250 °C": 4.4, "400 °C": 4.4}}], "rates": {"100 °C": {"prefactor_THz": 4.4, "log10_of_the_rate_per_second": {"r²SCAN": 1.9, "HSE06": 3.1, "DD-PBE0": 3.9, "HISS": 5.3, "HSE06, relaxed": 2.6}, "range_in_decades": 3.4, "H's_rate_over_D's": 1.5}, "250 °C": {"prefactor_THz": 6.2, "log10_of_the_rate_per_second": {"r²SCAN": 5.1, "HSE06": 6.0, "DD-PBE0": 6.5, "HISS": 7.4, "HSE06, relaxed": 5.6}, "range_in_decades": 2.3, "H's_rate_over_D's": 1.4}, "400 °C": {"prefactor_THz": 7.3, "log10_of_the_rate_per_second": {"r²SCAN": 6.9, "HSE06": 7.5, "DD-PBE0": 7.9, "HISS": 8.6, "HSE06, relaxed": 7.2}, "range_in_decades": 1.7, "H's_rate_over_D's": 1.3}}, "notes": ["Its rates, and H's over D's (in r²SCAN), count the other saddle given too, while the barrier and the prefactor beside them are those of r²SCAN's highest alone. A height over it is from single points at both saddles, as the search left them, with spin tested only at a narrow gap. Relaxed HSE06 takes HSE06's."]}, {"hop": "the proton moves to another O", "found_by": "the search from cell 6, site 126, which reached this same start", "saddles_on_the_way": 2, "at_the_highest": "H turns on its O", "H_moves_Å": [3.8], "film's_change": {"furthest_move": "O by 0.71 Å", "move_over_0.5_Å": "4 O and 1 Ga", "bonds_broken": "4 Ga–O", "bonds_made": "1 Ga–O"}, "saddle": {"its_unstable_mode_moves_most": "H", "hydrogen": [{"nearest_O_Å": 0.963, "next_O_Å": 1.96, "between_those_O_Å": 2.74, "nearest_O's_metals": "Ga at 1.86 Å (4 O), Ga at 1.90 Å (5 O)", "Bader_charge_e": 0.58}], "atoms_within_3.5_Å_of_the_moving_H_xyz": "H 0.00 0.00 0.00; O -0.34 -0.76 -0.49; O -0.39 1.92 0.09; Ga 0.01 1.23 1.71; Ga -0.47 0.09 -2.14; O -1.04 -0.30 1.95; Ga -1.65 -1.64 0.56; O 1.82 0.73 1.49; O 2.15 -0.47 -1.43; Ga 2.64 -0.53 0.33; O 0.51 1.62 -2.45; O 1.99 -2.13 0.99; O -2.30 0.15 -2.35; Ga 2.31 1.22 -2.15; O 0.25 -1.20 -3.17; O -0.73 -3.16 1.12; Ga 0.89 -3.38 0.21", "imaginary_wavenumber_cm⁻¹": 284}, "end": {"hydrogen_is": "a hydroxyl", "hydrogen": [{"nearest_O_Å": 0.966, "next_O_Å": 2.05, "between_those_O_Å": 2.75, "nearest_O's_metals": "Ga at 1.90 Å (5 O), Ga at 1.91 Å (5 O)", "Bader_charge_e": 0.58}]}, "end_over_the_start_eV": {"r²SCAN": 0.64, "HSE06": 0.6, "DD-PBE0": 0.55, "HISS": 0.41, "HSE06, relaxed": 0.64}, "barrier_eV": {"r²SCAN": 0.85, "HSE06": 0.75, "DD-PBE0": 0.67, "HISS": 0.48, "HSE06, relaxed": 0.8}, "barrier's_range_across_methods": {"eV": 0.37, "percent_of_their_mean": 53}, "zero-point_change_eV": 0.08, "rates": {"100 °C": {"prefactor_THz": 0.24, "log10_of_the_rate_per_second": {"r²SCAN": -0.2, "HSE06": 1.2, "DD-PBE0": 2.3, "HISS": 4.9, "HSE06, relaxed": 0.6}, "range_in_decades": 5.1, "H's_rate_over_D's": 1.2}, "250 °C": {"prefactor_THz": 0.41, "log10_of_the_rate_per_second": {"r²SCAN": 3.4, "HSE06": 4.3, "DD-PBE0": 5.2, "HISS": 7.0, "HSE06, relaxed": 3.9}, "range_in_decades": 3.6, "H's_rate_over_D's": 1.2}, "400 °C": {"prefactor_THz": 0.53, "log10_of_the_rate_per_second": {"r²SCAN": 5.3, "HSE06": 6.1, "DD-PBE0": 6.7, "HISS": 8.1, "HSE06, relaxed": 5.8}, "range_in_decades": 2.8, "H's_rate_over_D's": 1.2}}}, {"hop": "the proton moves to another O", "saddles_on_the_way": 2, "at_the_highest": "H turns on its O", "H_moves_Å": [3.78], "film's_change": {"furthest_move": "O by 0.63 Å", "move_over_0.5_Å": "2 O", "bonds_broken": "2 Ga–O"}, "saddle": {"its_unstable_mode_moves_most": "H", "hydrogen": [{"nearest_O_Å": 0.964, "next_O_Å": 1.93, "between_those_O_Å": 2.74, "nearest_O's_metals": "Ga at 1.86 Å (4 O), Ga at 1.90 Å (5 O)", "Bader_charge_e": 0.58}], "atoms_within_3.5_Å_of_the_moving_H_xyz": "H 0.00 0.00 0.00; O -0.30 -0.78 -0.48; O -0.30 1.90 0.06; Ga 0.04 1.22 1.70; Ga -0.46 0.06 -2.13; O -1.00 -0.32 1.94; Ga -1.61 -1.69 0.55; O 1.86 0.73 1.53; O 2.16 -0.49 -1.44; Ga 2.68 -0.48 0.31; O 0.50 1.58 -2.54; O 2.22 -2.17 0.91; O -2.29 0.12 -2.31; Ga 2.29 1.20 -2.19; O 0.25 -1.23 -3.17; O -0.64 -3.15 1.16", "imaginary_wavenumber_cm⁻¹": 264}, "end": {"hydrogen_is": "a hydroxyl", "hydrogen": [{"nearest_O_Å": 0.965, "next_O_Å": 2.01, "between_those_O_Å": 2.78, "nearest_O's_metals": "Ga at 1.88 Å (5 O), Ga at 1.90 Å (5 O)", "Bader_charge_e": 0.59}]}, "end_over_the_start_eV": {"r²SCAN": 0.65, "HSE06": 0.64, "DD-PBE0": 0.62, "HISS": 0.55}, "barrier_eV": {"r²SCAN": 0.88, "HSE06": 0.84, "DD-PBE0": 0.8, "HISS": 0.73, "HSE06, relaxed": 0.88}, "barrier's_range_across_methods": {"eV": 0.15, "percent_of_their_mean": 19}, "zero-point_change_eV": 0.03, "rates": {"100 °C": {"prefactor_THz": 1.8, "log10_of_the_rate_per_second": {"r²SCAN": 0.4, "HSE06": 0.9, "DD-PBE0": 1.5, "HISS": 2.4, "HSE06, relaxed": 0.3}, "range_in_decades": 2.1, "H's_rate_over_D's": 1.2}, "250 °C": {"prefactor_THz": 2.4, "log10_of_the_rate_per_second": {"r²SCAN": 3.9, "HSE06": 4.3, "DD-PBE0": 4.7, "HISS": 5.3, "HSE06, relaxed": 3.9}, "range_in_decades": 1.5, "H's_rate_over_D's": 1.2}, "400 °C": {"prefactor_THz": 2.7, "log10_of_the_rate_per_second": {"r²SCAN": 5.9, "HSE06": 6.1, "DD-PBE0": 6.5, "HISS": 7.0, "HSE06, relaxed": 5.8}, "range_in_decades": 1.1, "H's_rate_over_D's": 1.2}}, "notes": ["At the end, relaxing in HSE06 led to another structure, with a move of 0.8 Å, so that has no value."]}, {"hop": "the proton moves to another O", "saddles_on_the_way": 2, "H_moves_Å": [3.86], "film's_change": {"furthest_move": "O by 0.31 Å", "bonds_broken": "1 Ga–O"}, "saddle": {"its_unstable_mode_moves_most": "H", "hydrogen": [{"nearest_O_Å": 1.184, "next_O_Å": 1.25, "between_those_O_Å": 2.32, "nearest_O's_metals": "Ga at 1.91 Å (4 O), Ga at 1.95 Å (5 O), Ga at 2.23 Å (5 O)", "Bader_charge_e": 0.62}], "atoms_within_3.5_Å_of_the_moving_H_xyz": "H 0.00 0.00 0.00; O 0.41 -0.91 0.64; O -1.02 0.53 -0.49; Ga -1.82 -0.74 0.59; Ga 1.24 -2.20 -0.48; O 1.75 0.63 -1.78; Ga -1.13 2.24 -1.06; Ga 1.44 -0.64 2.28; O 0.56 2.79 -0.47; O 0.98 1.19 2.45; O -2.08 -1.94 -0.92; Ga 0.75 -0.42 -2.87; Ga 1.25 2.46 1.22; O -2.33 0.59 1.89; O 0.57 -2.14 -2.17; O -1.05 -0.08 -3.21", "imaginary_wavenumber_cm⁻¹": 858}, "end": {"hydrogen_is": "a hydroxyl", "hydrogen": [{"nearest_O_Å": 0.982, "next_O_Å": 2.2, "between_those_O_Å": 3.0, "nearest_O's_metals": "Ga at 1.99 Å (4 O), Ga at 2.12 Å (5 O), Ga at 2.20 Å (5 O)", "Bader_charge_e": 0.61}]}, "end_over_the_start_eV": {"r²SCAN": 0.72, "HSE06": 0.74, "DD-PBE0": 0.73, "HISS": 0.74, "HSE06, relaxed": 0.77}, "barrier_eV": {"r²SCAN": 0.89, "HSE06": 0.86, "DD-PBE0": 0.85, "HISS": 0.86, "HSE06, relaxed": 0.9}, "barrier's_range_across_methods": {"eV": 0.06, "percent_of_their_mean": 6}, "zero-point_change_eV": -0.07, "rates": {"100 °C": {"prefactor_THz": 17.0, "log10_of_the_rate_per_second": {"r²SCAN": 1.2, "HSE06": 1.6, "DD-PBE0": 1.8, "HISS": 1.7, "HSE06, relaxed": 1.1}, "range_in_decades": 0.8, "H's_rate_over_D's": 3.4}, "250 °C": {"prefactor_THz": 7.7, "log10_of_the_rate_per_second": {"r²SCAN": 4.3, "HSE06": 4.6, "DD-PBE0": 4.7, "HISS": 4.6, "HSE06, relaxed": 4.2}, "range_in_decades": 0.5, "H's_rate_over_D's": 2.5}, "400 °C": {"prefactor_THz": 4.9, "log10_of_the_rate_per_second": {"r²SCAN": 6.0, "HSE06": 6.2, "DD-PBE0": 6.4, "HISS": 6.3, "HSE06, relaxed": 5.9}, "range_in_decades": 0.4, "H's_rate_over_D's": 2.1}}}, {"hop": "the proton moves to another O", "saddles_on_the_way": 3, "H_moves_Å": [2.83], "film's_change": {"furthest_move": "O by 0.30 Å"}, "saddle": {"its_unstable_mode_moves_most": "H", "hydrogen": [{"nearest_O_Å": 1.042, "next_O_Å": 1.5, "between_those_O_Å": 2.43, "nearest_O's_metals": "Ga at 1.86 Å (4 O), Ga at 1.89 Å (4 O)", "Bader_charge_e": 0.63}], "atoms_within_3.5_Å_of_the_moving_H_xyz": "H 0.00 0.00 0.00; O 0.23 -0.98 -0.25; O 0.56 1.36 0.33; Ga 1.56 -0.24 -1.37; Ga 0.16 -1.77 1.43; Ga 0.15 1.38 2.12; O 0.85 -0.42 2.46; O -2.63 0.11 -0.66; O 0.95 1.01 -2.46; O -1.71 -1.70 1.60; Ga -0.20 2.96 -0.13; O -1.72 1.17 2.14; Ga -2.71 -1.60 0.04; O 1.12 -1.67 -2.58; Ga -2.91 1.42 0.73; O -1.99 2.73 -0.39", "imaginary_wavenumber_cm⁻¹": 85}, "end": {"hydrogen_is": "a hydroxyl", "hydrogen": [{"nearest_O_Å": 0.986, "next_O_Å": 1.91, "between_those_O_Å": 2.86, "nearest_O's_metals": "Ga at 1.88 Å (4 O), Ga at 1.96 Å (5 O), Ga at 2.33 Å (5 O)", "Bader_charge_e": 0.62}]}, "end_over_the_start_eV": {"r²SCAN": 0.76, "HSE06": 0.79, "DD-PBE0": 0.8, "HISS": 0.84, "HSE06, relaxed": 0.83}, "barrier_eV": {"r²SCAN": 1.05, "HSE06": 1.03, "DD-PBE0": 1.01, "HISS": 1.0, "HSE06, relaxed": 1.07}, "barrier's_range_across_methods": {"eV": 0.06, "percent_of_their_mean": 6}, "zero-point_change_eV": -0.01, "rates": {"100 °C": {"prefactor_THz": 13.0, "log10_of_the_rate_per_second": {"r²SCAN": -1.1, "HSE06": -0.8, "DD-PBE0": -0.6, "HISS": -0.4, "HSE06, relaxed": -1.3}, "range_in_decades": 0.8, "H's_rate_over_D's": 1.5}, "250 °C": {"prefactor_THz": 11.0, "log10_of_the_rate_per_second": {"r²SCAN": 2.9, "HSE06": 3.2, "DD-PBE0": 3.3, "HISS": 3.4, "HSE06, relaxed": 2.8}, "range_in_decades": 0.6, "H's_rate_over_D's": 1.4}, "400 °C": {"prefactor_THz": 10.0, "log10_of_the_rate_per_second": {"r²SCAN": 5.1, "HSE06": 5.3, "DD-PBE0": 5.4, "HISS": 5.5, "HSE06, relaxed": 5.0}, "range_in_decades": 0.5, "H's_rate_over_D's": 1.3}}}]}, {"charge": "−1", "start": {"hydrogen_is": "H on metal", "hydrogen": [{"nearest_O_Å": 2.583, "its_metals": "Ga at 1.60 Å (3 O), Ga at 2.05 Å (5 O)", "Bader_charge_e": -0.43}]}, "search": "22 relaxations at neighbouring places, 14 NEBs and 19 saddles", "ionising": "It can give electrons to the conduction band, as it becomes a hydroxyl. In r²SCAN the lowest such way found has its top 1.78 eV over the start. That is only an upper bound, and has no rate, since the band lies well over its true edge at this k-point.", "hops": [{"hop": "H moves among the metals", "saddles_on_the_way": 1, "H_moves_Å": [2.11], "film's_change": {"furthest_move": "O by 1.39 Å", "move_over_0.5_Å": "5 O and 2 Ga", "bonds_broken": "5 Ga–O", "bonds_made": "3 Ga–O"}, "saddle": {"its_unstable_mode_moves_most": "H", "hydrogen": [{"nearest_O_Å": 2.298, "its_metals": "Ga at 1.70 Å (5 O), Ga at 2.10 Å (4 O)", "Bader_charge_e": -0.48}], "atoms_within_3.5_Å_of_the_moving_H_xyz": "H 0.00 0.00 0.00; Ga 0.76 1.15 -1.01; Ga -1.89 -0.45 -0.80; O -1.21 1.02 -1.67; O 1.37 0.29 1.95; O 2.06 -0.56 -1.17; Ga 2.21 -0.87 0.68; O 0.46 2.63 0.28; Ga 0.51 1.92 2.01; O -1.66 -2.29 -0.07; O -2.89 0.15 0.57; O 1.52 -2.46 1.08; O -1.20 -0.91 3.03; O -1.34 1.81 2.53; O 0.90 1.56 -2.87; Ga 0.60 -0.66 3.34; O 2.79 1.80 -1.01", "imaginary_wavenumber_cm⁻¹": 129}, "end": {"hydrogen_is": "H on metal", "hydrogen": [{"nearest_O_Å": 2.301, "its_metals": "Ga at 1.57 Å (4 O), Ga at 1.96 Å (4 O)", "Bader_charge_e": -0.44}]}, "end_over_the_start_eV": {"r²SCAN": 0.76, "HSE06": 0.65, "DD-PBE0": 0.6, "HISS": 0.47, "HSE06, relaxed": 0.66}, "barrier_eV": {"r²SCAN": 0.93, "HSE06": 0.86, "DD-PBE0": 0.86, "HISS": 0.83, "HSE06, relaxed": 0.87}, "barrier's_range_across_methods": {"eV": 0.11, "percent_of_their_mean": 12}, "zero-point_change_eV": -0.01, "rates": {"100 °C": {"prefactor_THz": 22.0, "log10_of_the_rate_per_second": {"r²SCAN": 0.7, "HSE06": 1.7, "DD-PBE0": 1.7, "HISS": 2.2, "HSE06, relaxed": 1.5}, "range_in_decades": 1.5, "H's_rate_over_D's": 1.2}, "250 °C": {"prefactor_THz": 22.0, "log10_of_the_rate_per_second": {"r²SCAN": 4.3, "HSE06": 5.0, "DD-PBE0": 5.0, "HISS": 5.4, "HSE06, relaxed": 4.9}, "range_in_decades": 1.0, "H's_rate_over_D's": 1.1}, "400 °C": {"prefactor_THz": 22.0, "log10_of_the_rate_per_second": {"r²SCAN": 6.3, "HSE06": 6.9, "DD-PBE0": 6.9, "HISS": 7.2, "HSE06, relaxed": 6.8}, "range_in_decades": 0.8, "H's_rate_over_D's": 1.1}}}, {"hop": "from H on metal to a hydroxyl", "saddles_on_the_way": 1, "H_moves_Å": [1.85], "film's_change": {"furthest_move": "O by 1.67 Å", "move_over_0.5_Å": "1 O", "bonds_broken": "3 Ga–O", "bonds_made": "1 Ga–O"}, "saddle": {"its_unstable_mode_moves_most": "H", "hydrogen": [{"nearest_O_Å": 1.297, "next_O_Å": 2.52, "between_those_O_Å": 2.86, "nearest_O's_metals": "Ga at 1.85 Å (4 O), Ga at 1.91 Å (5 O)", "Bader_charge_e": 0.16}], "atoms_within_3.5_Å_of_the_moving_H_xyz": "H 0.00 0.00 0.00; O 1.17 0.55 -0.11; Ga -1.76 0.47 -0.12; Ga 1.96 0.03 1.48; O -1.12 2.08 -0.87; Ga 0.80 2.39 -0.44; Ga -1.47 -1.92 -1.01; O -0.12 -1.36 -2.32; O 1.42 -1.68 1.65; O 0.96 1.18 2.59; Ga 1.70 -1.30 -2.30; O -2.74 -0.33 -1.52; O 2.49 -1.96 -0.78; O -2.97 0.96 1.21; O -0.26 -3.36 -0.38", "imaginary_wavenumber_cm⁻¹": 1230}, "end": {"hydrogen_is": "a hydroxyl", "hydrogen": [{"nearest_O_Å": 0.972, "next_O_Å": 2.44, "between_those_O_Å": 2.72, "nearest_O's_metals": "Ga at 1.89 Å (4 O), Ga at 2.02 Å (5 O)", "Bader_charge_e": 0.58}], "trapped_electrons": {"of_the_highest_filled_level": "Ga with 3 O has 21% (and gains 0.66 e), Ga with 4 O has 18% (and gains 0.54 e)", "closest_of_those_metals": "Ga–Ga at 2.45 Å, against 2.77 in the perfect film"}}, "end_over_the_start_eV": {"r²SCAN": 0.64, "HSE06": 0.51, "DD-PBE0": 0.49, "HISS": 0.45, "HSE06, relaxed": 0.51}, "barrier_eV": {"r²SCAN": 1.45, "HSE06": 1.52, "DD-PBE0": 1.61, "HISS": 1.75, "HSE06, relaxed": 1.53}, "barrier's_range_across_methods": {"eV": 0.3, "percent_of_their_mean": 19}, "zero-point_change_eV": -0.09, "rates": {"100 °C": {"prefactor_THz": 640.0, "log10_of_the_rate_per_second": {"r²SCAN": -4.8, "HSE06": -5.8, "DD-PBE0": -7.0, "HISS": -8.9, "HSE06, relaxed": -5.8}, "range_in_decades": 4.1, "H's_rate_over_D's": 3.8}, "250 °C": {"prefactor_THz": 200.0, "log10_of_the_rate_per_second": {"r²SCAN": 0.3, "HSE06": -0.4, "DD-PBE0": -1.2, "HISS": -2.6, "HSE06, relaxed": -0.4}, "range_in_decades": 2.9, "H's_rate_over_D's": 2.2}, "400 °C": {"prefactor_THz": 130.0, "log10_of_the_rate_per_second": {"r²SCAN": 3.3, "HSE06": 2.7, "DD-PBE0": 2.1, "HISS": 1.0, "HSE06, relaxed": 2.7}, "range_in_decades": 2.2, "H's_rate_over_D's": 1.8}}}]}], "note_on_the_runs": "A run of rough relaxations has up to four, with the time of all and the steps of the longest.", "run_times": ["rough r²SCAN relaxations of a search, in our DFT code, 11 runs (181 atoms): 149 to 786 s each on 8 vCPUs (AMD EPYC, Intel Xeon).", "rough r²SCAN bands, with their saddles and descents, in our DFT code, 83 runs (181 atoms): 152 to 3,432 s each on 8 vCPUs (AMD EPYC, Intel Xeon).", "r²SCAN saddle search and single point, in our DFT code, 9 runs (181 atoms): 255 to 855 s each on 8 vCPUs (AMD EPYC, Intel Xeon).", "single points in HSE06, DD-PBE0, HISS, with the search for lower states, in our DFT code, 16 runs (181 atoms): 35 to 56 s each on one H200.", "HSE06 saddle search and single point, in our DFT code, 8 runs (181 atoms): 25 to 43 s each on one H200.", "r²SCAN relaxation and single point, in our DFT code, 8 runs (181 atoms): 219 to 272 s each on 8 vCPUs (AMD EPYC, Intel Xeon).", "HSE06 relaxation and single point, in our DFT code, 8 runs (181 atoms): 20 to 31 s each on one H200.", "the whole cell's rough r²SCAN force constants, by finite differences, in our DFT code, 11 runs (181 atoms): 169 to 249 s each on one H200.", "the whole cell's rough r²SCAN force constants, by finite differences, in our DFT code, 4 runs (181 atoms): 194 to 246 s each on one H100.", "single points in r²SCAN, HSE06, DD-PBE0, HISS, with the search for lower states, in our DFT code, 8 runs (181 atoms): 40 to 54 s each on one H100."]}